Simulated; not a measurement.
{"formula": "CuInZrSe3", "space_group": "Cmcm", "property": "Seebeck coefficient against doping and temperature", "of": {"carriers": "holes"}, "method": {"name": "Boltzmann equation at a constant relaxation time, on r²SCAN's bands with spin–orbit coupling", "program": "The DFT code and BoltzTraP2 26.3.1", "known_error": "In our tests on 18 doped crystals with gaps under 1 eV in r²SCAN, it missed 76 measured coefficients by 24 μV/K in the median, and nine in ten by under 100. Our checks add no k-points between the lines that a note describes, so a value can occasionally be off by several times what they show, above all where many bands cross near an edge, as in a supercell."}, "notes": ["Each mass is that of one parabolic band with as many holes and the same conductivity or Seebeck coefficient. Those are of the holes alone, and count the undoped crystal's own among them.", "The values without an axis are for grains of all orientations side by side.", "While one sign of carrier conducts, the coefficient depends on how the relaxation time changes with energy, and not on its length. The second set of values has scattering in proportion to the density of states, which in doped crystals missed measurements by more, nearly always falling short, and sometimes had the wrong sign.", "Doping only moves the Fermi level in the static crystal's bands, which is crude at 10²¹ per cm³. Phonon drag and polarons are left out, and whether the crystal can be so doped or so heated isn't calculated.", "The remaining notes are on the crystal's structure and ground state.", "r²SCAN puts Cu's and Ag's filled d levels too high, so such a compound's gap is typically 0.6 to 1.1 eV too narrow, and can close."], "caution": "Some of these results are doubtful; see the notes after them.", "structure": {"cell": {"a": 3.845, "b": 14.425, "c": 10.137}, "sites": [["Cu", "4c", 0, 0.4647, 0.25], ["In", "4c", 0, 0.749, 0.25], ["Zr", "4a", 0, 0, 0], ["Se", "4c", 0, 0.0691, 0.25], ["Se", "8f", 0, 0.3716, 0.0532]], "relaxed_in": "r²SCAN", "starting_structure": "a calculated one from the Alexandria database"}, "values": {"net_doping_per_cm3": [1e+18, 1e+19, 1e+20, 1e+21], "seebeck_coefficient_microvolt_per_K": {"300 K": [486, 296, 137, 43], "600 K": [161, 389, 226, 81], "900 K": [-1, 122, 267, 115]}, "seebeck_coefficient_with_scattering_by_density_of_states_microvolt_per_K": {"300 K": [355, 174, 69, 15], "600 K": [245, 295, 139, 34], "900 K": [70, 151, 186, 59]}, "seebeck_coefficient_by_axis_microvolt_per_K": {"a": {"300 K": [514, 326, 172, 50], "600 K": [-151, 388, 263, 97], "900 K": [-202, -76, 278, 134]}, "b": {"300 K": [459, 271, 115, 40], "600 K": [433, 377, 200, 67], "900 K": [289, 321, 252, 97]}, "c": {"300 K": [495, 302, 132, 37], "600 K": [433, 397, 216, 72], "900 K": [305, 336, 265, 104]}}, "conductivity_over_relaxation_time_1e18_per_ohm_m_s": {"300 K": [0.053, 0.51, 4.4, 33], "600 K": [0.12, 0.43, 3.9, 30], "900 K": [0.9, 0.96, 3.5, 28]}, "conductivity_over_relaxation_time_by_axis_1e18_per_ohm_m_s": {"a": {"300 K": [0.033, 0.32, 3.2, 40], "600 K": [0.17, 0.37, 3.6, 38], "900 K": [1.6, 1.5, 3.8, 36]}, "b": {"300 K": [0.057, 0.53, 4.0, 21], "600 K": [0.076, 0.36, 3.1, 19], "900 K": [0.41, 0.53, 2.5, 17]}, "c": {"300 K": [0.068, 0.67, 5.9, 37], "600 K": [0.12, 0.54, 5.0, 34], "900 K": [0.67, 0.88, 4.2, 31]}}, "undoped_seebeck_coefficient_microvolt_per_K": {"300 K": 52, "600 K": -11, "900 K": -16}, "undoped_seebeck_coefficient_with_scattering_by_density_of_states_microvolt_per_K": {"300 K": 360, "600 K": 141, "900 K": 59}, "undoped_seebeck_coefficient_by_axis_microvolt_per_K": {"a": {"300 K": -555, "600 K": -314, "900 K": -215}, "b": {"300 K": 708, "600 K": 387, "900 K": 283}, "c": {"300 K": 493, "600 K": 371, "900 K": 299}}, "undoped_conductivity_over_relaxation_time_1e18_per_ohm_m_s": {"300 K": 0.00044, "600 K": 0.11, "900 K": 0.9}, "undoped_conductivity_over_relaxation_time_by_axis_1e18_per_ohm_m_s": {"a": {"300 K": 0.00062, "600 K": 0.19, "900 K": 1.6}, "b": {"300 K": 0.00029, "600 K": 0.058, "900 K": 0.4}, "c": {"300 K": 0.00041, "600 K": 0.09, "900 K": 0.66}}, "undoped_carriers_of_each_sign_per_cm3": {"300 K": 4500000000000000.0, "600 K": 1.4e+18, "900 K": 1.3e+19}, "fermi_level_below_the_valence_band_top_eV": {"300 K": [-0.07, -0.01, 0.08, 0.26], "600 K": [-0.18, -0.1, 0.03, 0.25], "900 K": [-0.19, -0.17, -0.03, 0.22]}, "conductivity_mass_in_electron_masses": {"300 K": [0.54, 0.56, 0.65, 0.87], "600 K": [0.68, 0.69, 0.73, 0.93], "900 K": [0.8, 0.8, 0.82, 1.0]}, "seebeck_mass_in_electron_masses": {"300 K": [0.94, 0.99, 1.2, 1.4], "600 K": [1.2, 1.2, 1.3, 1.4], "900 K": [null, 1.3, 1.4, 1.4]}, "highest_power_factor_over_relaxation_time_1e10_W_per_m_K2_s": {"300 K": 8.8, "600 K": 25, "900 K": 40}, "doping_at_that_power_factor_per_cm3": {"300 K": 4e+20, "600 K": 4e+20, "900 K": 6e+20}, "seebeck_coefficient_at_that_power_factor_microvolt_per_K": {"300 K": 81, "600 K": 136, "900 K": 152}, "with_a_coefficient_of_at_least_100_microvolt_per_K": {"highest_power_factor_over_relaxation_time_1e10_W_per_m_K2_s": {"300 K": 8.5}, "doping_at_that_power_factor_per_cm3": {"300 K": 2e+20}, "seebeck_coefficient_at_that_power_factor_microvolt_per_K": {"300 K": 101}}, "gap_of_these_bands_eV": 0.43}, "ground_state": {"method": "r²SCAN", "program": "dft", "energy_above_hull_meV_per_atom": 51, "magnetic_order": "none"}, "notes_on_the_results": {"notes": ["The undoped crystal's own electrons and holes change the coefficient by 10 μV/K or more up to 10¹⁹ per cm³ at 600 K and up to 10²⁰ at 900 K, and the second set's often at heavier doping and lower temperature too. Those values, of which some even have their sign reversed, hang on the gap, and on giving electrons and holes the same relaxation time. r²SCAN usually makes a gap too narrow.", "The bands have a gap of 0.43 eV, against a gap of 0.44 eV without spin–orbit coupling.", "Within 0.3 eV of their top, the valence bands have maxima at Γ (one valley), at the zone-boundary point k = (0, 1, 0) (one valley, 0.03 eV lower), at the zone-boundary point k = (0, 1, 0) (one valley, 0.15 eV lower) and at Γ (one valley, 0.15 eV lower). Here k is in the reciprocal axes of the conventional cell. Valleys with a barrier of under 15 meV between them count as one. Where two bands cross, the interpolation can make the crossing look like a valley.", "The sums count the calculated bands' states within 1.2 eV of the band edges, with BoltzTraP2's limit on the Fermi function's argument (fd._FD_XMAX) set to 60. For the second set, our script finds the mean squared velocity at each energy in bins of 0.005 meV, on up to eight randomly shifted k-meshes.", "BoltzTraP2 interpolated the bands from 588 k-points that symmetry leaves distinct, and misses further points near the edges by about 1 meV. The crystal's lattice planes lie up to 10.1 Å apart, so each k-point near a band edge was put on a line of 12 across the zone, at right angles to those planes. As a check, the sums were repeated with lines of half as many, and with a Fourier series that is smoother from one line to the next, each time with other random shifts. That changes the given tables of Seebeck coefficients and conductivities by 3% or less, with a coefficient's size taken as at least 86 μV/K and at most 500. A Seebeck mass is also null where the coefficient is under 10 μV/K in size.", "The undoped values hang on the gap, and the coefficient above all on the assumption that electrons and holes have the same relaxation time. At 600 and 900 K the two sets disagree even in its sign, so the bands alone don't settle it. At 300 K they hold only for a perfect crystal, since a real one's defects can outnumber so few carriers.", "The highest power factor is sought among the dopings of 10¹⁷ to 10²¹ per cm³ that give the coefficient the carriers' own sign, and leave the Fermi level within 0.5 eV of the gap. At 300 K its coefficient is under 100 μV/K in size, so the carriers' own conduction of heat would leave a poor thermoelectric."]}, "run_times": {"this_property": ["r²SCAN+SOC single point with band energies, 4 runs (12 atoms, 80 k-points): from 22 s (bands at 14 k-points) to 2.9 min (bands at 181 k-points) on 16 vCPUs, summing to 4.4 min.", "r²SCAN+SOC single point with band energies, 2 runs (12 atoms, 80 k-points): 2.5 min (bands at 149 k-points) and 4.0 min (bands at 150 k-points) on 16 vCPUs (Intel Xeon).", "BoltzTraP2, band interpolation and Boltzmann transport, 3 runs (12 atoms, 12 bands): from 14 s to 32 s (both of those: 588 irreducible k-points) on 4 vCPUs (Intel Xeon), summing to 69 s.", "BoltzTraP2, band interpolation and search for valleys (12 atoms, 12 bands, 295 irreducible k-points): 7 s on 4 vCPUs (AMD EPYC).", "Together these used 3.0 vCPU-hours."]}}